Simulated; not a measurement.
{"material": "amorphous Si₀.₉Zr₀.₁O₁.₂₂N₀.₅₂ on GaN", "family": "amorphous insulators on GaN and silicon carbide", "design": {"channel": "GaN", "host": "Si", "guest": "Zr", "share": 0.1, "nitrogen": 0.3}, "what": "one cell of amorphous Si₀.₉Zr₀.₁O₁.₂₂N₀.₅₂", "formula": "Zr4N22O51Si38", "method": "Quenched from the melt with the learned potential PET-MAD, which also gave the vibrations, and relaxed with its cell in r²SCAN (our DFT code). The gap with vibrations is from one snapshot, so its difference from the gap at rest is noisy. A gap is at Γ. It passes over one filled level for every 20 anions, and up to as many empty ones that are spread over fewer than ten atoms. The optical permittivity is from r²SCAN in VASP.", "check_against_measurements": {"summary": "Barriers for holes were compared with 18 photoemission values from three groups, mostly of simple oxides on GaN. A change of insulator within one group's values was 0.63 eV off, against 1.03 eV for predicting no change, but among the metal oxides alone it was hardly better than predicting no change. Barriers for electrons failed the same check (1.6 eV off, no better than no change), and oxynitrides, the interface's own dipole and the other properties are unchecked.", "properties": {"barrier for holes": {"bar": "missed, with an error in a change of 0.63 eV, where 0.5 was allowed and predicting no change gives 1.03", "least_change_taken_as_resolved": "0.65 eV"}}, "failed": {"barrier for electrons": "an error in a change of 1.63 eV, against a bar of 0.50 and 1.60 for predicting no change"}}, "known_limit": "Against 12 measured cases on GaN and SiC, ten of this method's conduction edges were within about 0.8 eV, as often high as low. MgO's was about 3 eV too low, and that of an oxide of Al and Ti 1.5 eV too high. So a change in the barrier for electrons between insulators was no better than predicting none.", "caveats": ["By our own rule, a cell is partly crystallised if its cations' strongest Bragg peak is over half a perfect crystal's. Glassy ones have 0.15 to 0.4 of it, and some lie between.", "The hybrid's gaps of these glasses can miss those of real films by about 2 eV either way. Silica's is 9.9 eV against a measured 8.9 (Afanas'ev and Stesmans, 2000), and MgO's barriers on GaN are 2.3 eV for holes and 0.1 for electrons, against a measured 1.2 and 2.8 (Supardan and colleagues, 2019)."], "quench_ps": 14.1, "partly_crystallised": false, "density_g_cm3": 2.698, "optical_permittivity_zz": 2.765, "gap_ev": {"r2scan": 4.196, "hse06": 5.177, "dielectric_dependent_pbe0": 6.945, "dielectric_dependent_pbe0_with_vibrations": 6.693}, "cations": {"Si": {"anions_around": 4.0, "median_bond_angstrom": 1.645}, "Zr": {"anions_around": 5.5, "median_bond_angstrom": 2.131}}, "largest_force_left_ev_angstrom": 0.015, "structure_from_learned_potential": {"lattice_angstrom": [[11.673, 0.0, 0.0], [0.0, 11.673, 0.0], [0.0, 0.0, 11.673]], "sites_fractional": [["Si", 0.8371, 0.2845, 0.4732], ["O", 0.181, 0.9492, 0.9304], ["O", 0.8628, 0.7507, 0.2436], ["O", 0.4907, 0.3231, 0.4584], ["N", 0.4938, 0.7297, 0.7417], ["O", 0.9442, 0.1134, 0.8068], ["Si", 0.1644, 0.8156, 0.9011], ["Si", 0.5952, 0.4182, 0.4454], ["N", 0.2913, 0.3234, 0.7033], ["Si", 0.6814, 0.1126, 0.3997], ["N", 0.2104, 0.4158, 0.8906], ["O", 0.8025, 0.1487, 0.4594], ["Si", 0.5037, 0.3374, 0.0533], ["Zr", 0.733, 0.0847, 0.129], ["O", 0.0387, 0.8783, 0.318], ["O", 0.0725, 0.3769, 0.6991], ["O", 0.204, 0.7496, 0.0111], ["Si", 0.2989, 0.9611, 0.2708], ["O", 0.5093, 0.087, 0.8165], ["O", 0.2248, 0.9575, 0.5344], ["Si", 0.2092, 0.6903, 0.6821], ["Si", 0.1981, 0.0786, 0.9731], ["N", 0.9433, 0.074, 0.225], ["O", 0.1856, 0.0411, 0.2862], ["Si", 0.9369, 0.3748, 0.713], ["Si", 0.2855, 0.5018, 0.9849], ["O", 0.7934, 0.4172, 0.2186], ["N", 0.6465, 0.9048, 0.8604], ["O", 0.7521, 0.6993, 0.4861], ["N", 0.5795, 0.0694, 0.0337], ["O", 0.4314, 0.905, 0.6127], ["N", 0.5433, 0.2784, 0.6864], ["O", 0.4788, 0.2356, 0.1445], ["O", 0.2097, 0.5544, 0.7027], ["Si", 0.6733, 0.4808, 0.2017], ["Si", 0.1921, 0.4252, 0.7487], ["O", 0.5083, 0.7201, 0.4957], ["N", 0.2079, 0.5478, 0.0957], ["O", 0.9244, 0.3287, 0.3749], ["Si", 0.071, 0.5686, 0.1343], ["Si", 0.0432, 0.0175, 0.311], ["O", 0.7351, 0.9171, 0.1466], ["Si", 0.8519, 0.1928, 0.8772], ["N", 0.1294, 0.1479, 0.6295], ["N", 0.0539, 0.9589, 0.6881], ["N", 0.6068, 0.5122, 0.3319], ["Si", 0.3587, 0.9905, 0.529], ["Si", 0.1041, 0.0181, 0.5613], ["O", 0.8837, 0.8038, 0.653], ["O", 0.6089, 0.4061, 0.105], ["Si", 0.4481, 0.1088, 0.0935], ["Si", 0.5451, 0.9858, 0.9173], ["Si", 0.5727, 0.425, 0.6898], ["Si", 0.9513, 0.7368, 0.9802], ["O", 0.1703, 0.1424, 0.8458], ["Si", 0.7773, 0.5349, 0.7782], ["N", 0.3915, 0.9564, 0.394], ["O", 0.9903, 0.6083, 0.0234], ["Si", 0.0048, 0.7858, 0.2232], ["Si", 0.4359, 0.7635, 0.6079], ["Si", 0.0698, 0.0909, 0.7564], ["O", 0.3105, 0.7107, 0.5899], ["Si", 0.0067, 0.8205, 0.7135], ["O", 0.6651, 0.8398, 0.6354], ["O", 0.895, 0.319, 0.8336], ["O", 0.2381, 0.7743, 0.79], ["O", 0.7152, 0.3509, 0.4591], ["N", 0.3697, 0.1384, 0.5692], ["O", 0.9025, 0.5102, 0.7267], ["N", 0.8009, 0.7429, 0.9995], ["N", 0.856, 0.1564, 0.0182], ["O", 0.5724, 0.4885, 0.5652], ["N", 0.4321, 0.0064, 0.1997], ["N", 0.3846, 0.3999, 0.0139], ["O", 0.0861, 0.7333, 0.6371], ["O", 0.7338, 0.6536, 0.7184], ["Si", 0.974, 0.157, 0.1126], ["N", 0.3288, 0.1303, 0.0065], ["O", 0.7619, 0.5396, 0.9153], ["Si", 0.7038, 0.6359, 0.9977], ["Zr", 0.4397, 0.8207, 0.1117], ["O", 0.0956, 0.1244, 0.0522], ["O", 0.6826, 0.168, 0.2724], ["O", 0.5744, 0.6558, 0.9424], ["Zr", 0.3297, 0.2816, 0.8906], ["O", 0.5449, 0.8141, 0.27], ["O", 0.7021, 0.4271, 0.7365], ["O", 0.5326, 0.2827, 0.9188], ["O", 0.0297, 0.0449, 0.4498], ["O", 0.98, 0.291, 0.1526], ["N", 0.9718, 0.8394, 0.0871], ["O", 0.8861, 0.3106, 0.6004], ["O", 0.5869, 0.1337, 0.5005], ["Si", 0.5857, 0.2036, 0.8116], ["Si", 0.9249, 0.3782, 0.2433], ["O", 0.3553, 0.6037, 0.9082], ["N", 0.285, 0.8396, 0.1967], ["Zr", 0.6195, 0.6882, 0.3792], ["N", 0.1064, 0.6857, 0.216], ["Si", 0.2586, 0.2075, 0.6324], ["O", 0.4385, 0.904, 0.96], ["Si", 0.6043, 0.8249, 0.7589], ["Si", 0.5133, 0.9469, 0.315], ["Si", 0.7662, 0.7457, 0.6152], ["Si", 0.2383, 0.6991, 0.1418], ["N", 0.021, 0.7859, 0.8581], ["O", 0.0022, 0.4895, 0.2248], ["O", 0.6375, 0.9808, 0.3682], ["O", 0.3816, 0.6671, 0.133], ["Si", 0.4966, 0.2209, 0.5559], ["O", 0.4979, 0.5, 0.7788], ["O", 0.683, 0.6055, 0.1354], ["Si", 0.4759, 0.6219, 0.8451], ["Si", 0.8282, 0.8204, 0.1231], ["O", 0.7209, 0.1808, 0.8261]]}, "structure_after_r2scan": {"lattice_angstrom": [[11.59, -0.044, -0.229], [-0.044, 11.931, 0.28], [-0.229, 0.28, 11.39]], "sites_fractional": [["Si", 0.8356, 0.2802, 0.4775], ["O", 0.1813, 0.9512, 0.9306], ["O", 0.8751, 0.7361, 0.2486], ["O", 0.4858, 0.328, 0.4472], ["N", 0.4833, 0.7288, 0.7352], ["O", 0.9363, 0.1195, 0.7969], ["Si", 0.1681, 0.8198, 0.9011], ["Si", 0.5961, 0.4158, 0.4362], ["N", 0.2868, 0.3281, 0.6992], ["Si", 0.683, 0.1108, 0.407], ["N", 0.2104, 0.4184, 0.8879], ["O", 0.8028, 0.1463, 0.4753], ["Si", 0.5092, 0.3348, 0.0557], ["Zr", 0.7434, 0.0699, 0.1349], ["O", 0.049, 0.8647, 0.3249], ["O", 0.0703, 0.3822, 0.6905], ["O", 0.2166, 0.7524, 0.0139], ["Si", 0.3009, 0.9552, 0.2756], ["O", 0.4951, 0.1027, 0.8161], ["O", 0.2312, 0.9629, 0.5516], ["Si", 0.1965, 0.699, 0.6786], ["Si", 0.1975, 0.0769, 0.9747], ["N", 0.9417, 0.0578, 0.221], ["O", 0.1868, 0.0318, 0.2867], ["Si", 0.9361, 0.3785, 0.7151], ["Si", 0.2896, 0.4989, 0.9856], ["O", 0.8027, 0.4178, 0.2165], ["N", 0.6237, 0.9175, 0.8403], ["O", 0.7411, 0.7051, 0.4862], ["N", 0.5811, 0.0627, 0.0354], ["O", 0.4415, 0.9035, 0.6258], ["N", 0.5416, 0.2875, 0.6793], ["O", 0.4922, 0.2281, 0.1463], ["O", 0.2025, 0.5634, 0.6962], ["Si", 0.6818, 0.4821, 0.1977], ["Si", 0.1908, 0.4321, 0.7416], ["O", 0.4885, 0.7148, 0.4899], ["N", 0.2183, 0.5489, 0.0971], ["O", 0.928, 0.3193, 0.3808], ["Si", 0.0819, 0.5632, 0.1388], ["Si", 0.0457, 0.0009, 0.3102], ["O", 0.7417, 0.9035, 0.1501], ["Si", 0.85, 0.1939, 0.8735], ["N", 0.1279, 0.1505, 0.623], ["N", 0.0497, 0.9654, 0.6913], ["N", 0.6105, 0.5108, 0.3226], ["Si", 0.364, 0.9978, 0.5384], ["Si", 0.1072, 0.0196, 0.5645], ["O", 0.8701, 0.8178, 0.6559], ["O", 0.6138, 0.4087, 0.1012], ["Si", 0.4542, 0.1065, 0.0961], ["Si", 0.535, 0.9927, 0.9126], ["Si", 0.5702, 0.4307, 0.6844], ["Si", 0.9561, 0.7382, 0.9826], ["O", 0.1642, 0.1453, 0.8453], ["Si", 0.7796, 0.5365, 0.7788], ["N", 0.394, 0.9517, 0.4065], ["O", 0.9963, 0.6105, 0.027], ["Si", 0.016, 0.7731, 0.2305], ["Si", 0.421, 0.7586, 0.5998], ["Si", 0.0625, 0.0962, 0.7522], ["O", 0.2886, 0.7282, 0.5776], ["Si", 0.9981, 0.8298, 0.7136], ["O", 0.6511, 0.8417, 0.6234], ["O", 0.9003, 0.3195, 0.84], ["O", 0.2353, 0.7777, 0.7876], ["O", 0.7124, 0.3426, 0.4513], ["N", 0.3693, 0.144, 0.5701], ["O", 0.9009, 0.5095, 0.7232], ["N", 0.8058, 0.7457, 0.9949], ["N", 0.8561, 0.1501, 0.016], ["O", 0.5785, 0.4902, 0.5522], ["N", 0.4335, 0.0048, 0.2067], ["N", 0.384, 0.3927, 0.0198], ["O", 0.0711, 0.745, 0.6348], ["O", 0.7329, 0.6525, 0.7163], ["Si", 0.9756, 0.1504, 0.1127], ["N", 0.3288, 0.1317, 0.0098], ["O", 0.7787, 0.5416, 0.9196], ["Si", 0.7136, 0.6361, 0.9905], ["Zr", 0.44, 0.8293, 0.1172], ["O", 0.0971, 0.1201, 0.0547], ["O", 0.6919, 0.1571, 0.2719], ["O", 0.5836, 0.6461, 0.9312], ["Zr", 0.3266, 0.2839, 0.8927], ["O", 0.5496, 0.8193, 0.2798], ["O", 0.6968, 0.4324, 0.7464], ["O", 0.5316, 0.2871, 0.9181], ["O", 0.0302, 0.0327, 0.4469], ["O", 0.9795, 0.2779, 0.1598], ["N", 0.9797, 0.8332, 0.0919], ["O", 0.8781, 0.3116, 0.6077], ["O", 0.5816, 0.1384, 0.4974], ["Si", 0.5803, 0.2119, 0.8104], ["Si", 0.9319, 0.3693, 0.2443], ["O", 0.362, 0.5985, 0.9094], ["N", 0.2882, 0.837, 0.2045], ["Zr", 0.6066, 0.6789, 0.3827], ["N", 0.1181, 0.6746, 0.2241], ["Si", 0.2566, 0.2136, 0.6291], ["O", 0.4278, 0.9132, 0.9597], ["Si", 0.5674, 0.8515, 0.7334], ["Si", 0.5167, 0.9449, 0.3282], ["Si", 0.7545, 0.7529, 0.6177], ["Si", 0.2479, 0.6959, 0.1487], ["N", 0.0231, 0.7896, 0.8597], ["O", 0.0194, 0.4722, 0.2247], ["O", 0.641, 0.9804, 0.3851], ["O", 0.3924, 0.6735, 0.1482], ["Si", 0.4952, 0.2267, 0.55], ["O", 0.4891, 0.5032, 0.7642], ["O", 0.6942, 0.6048, 0.1305], ["Si", 0.4777, 0.6188, 0.8375], ["Si", 0.8355, 0.8112, 0.1258], ["O", 0.7162, 0.187, 0.8223]]}, "run_times": ["r²SCAN and HSE06 on the channel's crystal in our DFT code (4 atoms): 11 s on 16 vCPUs (Intel Xeon).", "melt, quench and vibrations of the glass with PET-MAD, 6 runs (115 atoms): 2,120 to 2,953 s each on 4 vCPUs (AMD EPYC).", "r²SCAN relaxation of the glass in our DFT code, 5 runs (115 atoms): 186 to 619 s each on 16 vCPUs (Intel Xeon).", "levels of the glass in our DFT code, once with HSE06 and twice with dielectric-dependent PBE0, 5 runs (115 atoms): 243 to 343 s each on 16 vCPUs (Intel Xeon).", "r²SCAN relaxation of the glass in our DFT code, with no result: 742 s on 16 vCPUs (Intel Xeon).", "melt and quench of the insulator on the channel with PET-MAD, 10 runs (302 atoms): 1,487 to 3,063 s each on 16 vCPUs (AMD EPYC).", "r²SCAN relaxation of the stack in our DFT code, 10 runs (392 atoms): 412 to 1,457 s each on 16 vCPUs (Intel Xeon)."]}